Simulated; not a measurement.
{"series": "on α-cristobalite SiO₂(101) with 4.9 single silanols per nm²: first TaF₅ monomer binds at O–H and loses F as HF; and in this step a molecule swaps Et for the grafted group's F", "what_changes": "the molecule", "about": "These values are gathered from the members' own records, and the series may have further members that aren't given here. A pair of members is compared in the methods that have both. The methods disagree on it if two put it in opposite orders, each by more than any stated margin, and it's otherwise too close to tell if one is within that margin. Signs are counted likewise. A percentage is null where the mean size is within the margin. Agreement between methods doesn't show that they're right.", "quantities": [{"quantity": "the barrier from the lowest earlier minimum on the surface to the saddle, in eV", "methods_and_checks": [{"for": ["AlEt₃ monomer", "BEt₃"], "about": "Plane-wave PAW DFT on slabs in VASP 6.6.1, with no zero-point terms. A learned potential proposed the structures, r²SCAN+rVV10 converged them, and any other method is a single point on those. This sort of step hasn't been checked against measurements. Where 17 of our saddles' energies from the gas were set against experiments, mostly for small molecules on silicon and metals, r²SCAN+rVV10 was off by 0.38 eV on average (70% of their mean size), and too low in 16. On the same structures the error was 0.30 eV (55%) in rev-vdW-DF2, 0.28 eV (51%) in RPBE. These checks, and any counts of repeated searches, are from calculations in our DFT code, another code. On our DFT code's structures for 81 cases, VASP's barriers and energies differed from that code's by a mean 0.016 eV in r²SCAN+rVV10 (1.4% of their mean size), by 0.009 eV or less in HSE06-D3(BJ) and RPBE (under 1%), and by 0.031 eV in rev-vdW-DF2 (3%). In the 38 quickest of 64 cases that were repeated whole, r²SCAN+rVV10's values differed by a median 0.013 eV (1%). But three of those searches ended with another path or site, and had values up to fourfold, or 1.5 eV, apart. RPBE has no dispersion term, so can put a state that dispersion binds, as it does a large adsorbed molecule, far too high. The methods' agreement is therefore also counted without it."}, {"for": ["ZnEt₂"], "about": "Plane-wave PAW DFT on slabs in VASP 6.6.1, with no zero-point terms. A learned potential proposed the structures, r²SCAN+rVV10 converged them, and any other method is a single point on those. This sort of step hasn't been checked against measurements. Where 17 of our saddles' energies from the gas were set against experiments, mostly for small molecules on silicon and metals, r²SCAN+rVV10 was off by 0.38 eV on average (70% of their mean size), and too low in 16. On the same structures the error was 0.30 eV (55%) in rev-vdW-DF2, 0.28 eV (51%) in RPBE. These checks, and any counts of repeated searches, are from calculations in our DFT code, another code. On our DFT code's structures for 81 cases, VASP's barriers and energies differed from that code's by a mean 0.016 eV in r²SCAN+rVV10 (1.4% of their mean size), by 0.009 eV or less in HSE06-D3(BJ) and RPBE (under 1%), and by 0.031 eV in rev-vdW-DF2 (3%). In the 38 quickest of 64 cases that were repeated whole, r²SCAN+rVV10's values differed by a median 0.013 eV (1%). But three of those searches ended with another path or site, and had values up to fourfold, or 1.5 eV, apart. RPBE has no dispersion term, so can put a state that dispersion binds, as it does a large adsorbed molecule, far too high. The methods' agreement is therefore also counted without it. A value “on a cluster” is a hybrid's on the slab, corrected to the named method on a cluster that is cut from it, and so isn't independent of that hybrid's."}], "members": [{"member": "AlEt₃ monomer", "note": "Its value was withheld."}, {"member": "BEt₃", "r²SCAN+rVV10": 1.05, "HSE06-D3(BJ)": 1.15, "rev-vdW-DF2": 1.12, "RPBE": 1.42}, {"member": "ZnEt₂", "r²SCAN+rVV10": 0.41, "HSE06-D3(BJ)": 0.4, "rev-vdW-DF2": 0.5, "RPBE": 0.5, "ωB97M-V on a cluster": 0.42}], "agreement": {"margin": 0.03, "all methods but RPBE and ωB97M-V on a cluster": {"on_each_member's_sign": {"agree": 2, "disagree": 0}, "on_each_pair's_order": {"agree": 1, "disagree": 0}}, "all methods": {"on_each_member's_sign": {"agree": 2, "disagree": 0}, "on_each_pair's_order": {"agree": 1, "disagree": 0}}, "HSE06-D3(BJ) against r²SCAN+rVV10": {"on_each_member's_sign": {"agree": 2, "disagree": 0}, "on_each_pair's_order": {"agree": 1, "disagree": 0}, "mean_difference": 0.045, "mean_absolute_difference_as_percent_of_the_mean_size": 7.5, "mean_absolute_difference_in_changes_between_members_as_percent_of_their_mean_size": 17.2}, "rev-vdW-DF2 against r²SCAN+rVV10": {"on_each_member's_sign": {"agree": 2, "disagree": 0}, "on_each_pair's_order": {"agree": 1, "disagree": 0}, "mean_difference": 0.08, "mean_absolute_difference_as_percent_of_the_mean_size": 11.0, "mean_absolute_difference_in_changes_between_members_as_percent_of_their_mean_size": 3.1}, "RPBE against r²SCAN+rVV10": {"on_each_member's_sign": {"agree": 2, "disagree": 0}, "on_each_pair's_order": {"agree": 1, "disagree": 0}, "mean_difference": 0.23, "mean_absolute_difference_as_percent_of_the_mean_size": 31.5, "mean_absolute_difference_in_changes_between_members_as_percent_of_their_mean_size": 43.7}}}, {"quantity": "the largest rise on the whole way from the reactants to the products, any desorption included, in eV", "methods_and_checks": [{"for": ["AlEt₃ monomer", "BEt₃"], "about": "Plane-wave PAW DFT on slabs in VASP 6.6.1, with no zero-point terms. A learned potential proposed the structures, r²SCAN+rVV10 converged them, and any other method is a single point on those. This sort of step hasn't been checked against measurements. Where 17 of our saddles' energies from the gas were set against experiments, mostly for small molecules on silicon and metals, r²SCAN+rVV10 was off by 0.38 eV on average (70% of their mean size), and too low in 16. On the same structures the error was 0.30 eV (55%) in rev-vdW-DF2, 0.28 eV (51%) in RPBE. These checks, and any counts of repeated searches, are from calculations in our DFT code, another code. On our DFT code's structures for 81 cases, VASP's barriers and energies differed from that code's by a mean 0.016 eV in r²SCAN+rVV10 (1.4% of their mean size), by 0.009 eV or less in HSE06-D3(BJ) and RPBE (under 1%), and by 0.031 eV in rev-vdW-DF2 (3%). In the 38 quickest of 64 cases that were repeated whole, r²SCAN+rVV10's values differed by a median 0.013 eV (1%). But three of those searches ended with another path or site, and had values up to fourfold, or 1.5 eV, apart. RPBE has no dispersion term, so can put a state that dispersion binds, as it does a large adsorbed molecule, far too high. The methods' agreement is therefore also counted without it."}, {"for": ["ZnEt₂"], "about": "Plane-wave PAW DFT on slabs in VASP 6.6.1, with no zero-point terms. A learned potential proposed the structures, r²SCAN+rVV10 converged them, and any other method is a single point on those. This sort of step hasn't been checked against measurements. Where 17 of our saddles' energies from the gas were set against experiments, mostly for small molecules on silicon and metals, r²SCAN+rVV10 was off by 0.38 eV on average (70% of their mean size), and too low in 16. On the same structures the error was 0.30 eV (55%) in rev-vdW-DF2, 0.28 eV (51%) in RPBE. These checks, and any counts of repeated searches, are from calculations in our DFT code, another code. On our DFT code's structures for 81 cases, VASP's barriers and energies differed from that code's by a mean 0.016 eV in r²SCAN+rVV10 (1.4% of their mean size), by 0.009 eV or less in HSE06-D3(BJ) and RPBE (under 1%), and by 0.031 eV in rev-vdW-DF2 (3%). In the 38 quickest of 64 cases that were repeated whole, r²SCAN+rVV10's values differed by a median 0.013 eV (1%). But three of those searches ended with another path or site, and had values up to fourfold, or 1.5 eV, apart. RPBE has no dispersion term, so can put a state that dispersion binds, as it does a large adsorbed molecule, far too high. The methods' agreement is therefore also counted without it. A value “on a cluster” is a hybrid's on the slab, corrected to the named method on a cluster that is cut from it, and so isn't independent of that hybrid's."}], "members": [{"member": "AlEt₃ monomer", "note": "Its own record lists a doubt. Its largest rise ends at a product far above its lowest.", "r²SCAN+rVV10": 1.54, "HSE06-D3(BJ)": 1.38, "rev-vdW-DF2": 1.28, "RPBE": 0.44}, {"member": "BEt₃", "r²SCAN+rVV10": 1.05, "HSE06-D3(BJ)": 1.15, "rev-vdW-DF2": 1.12, "RPBE": 1.93}, {"member": "ZnEt₂", "r²SCAN+rVV10": 1.3, "HSE06-D3(BJ)": 1.24, "rev-vdW-DF2": 1.14, "RPBE": 0.92, "ωB97M-V on a cluster": 1.25}], "agreement": {"margin": 0.03, "all methods but RPBE and ωB97M-V on a cluster": {"on_each_member's_sign": {"agree": 3, "disagree": 0}, "on_each_pair's_order": {"agree": 2, "disagree": 0, "too_close_to_tell": 1}}, "all methods": {"on_each_member's_sign": {"agree": 3, "disagree": 0}, "on_each_pair's_order": {"agree": 0, "disagree": 3}}, "HSE06-D3(BJ) against r²SCAN+rVV10": {"on_each_member's_sign": {"agree": 3, "disagree": 0}, "on_each_pair's_order": {"agree": 3, "disagree": 0}, "mean_difference": -0.04, "mean_absolute_difference_as_percent_of_the_mean_size": 8.2, "mean_absolute_difference_in_changes_between_members_as_percent_of_their_mean_size": 53.1}, "rev-vdW-DF2 against r²SCAN+rVV10": {"on_each_member's_sign": {"agree": 3, "disagree": 0}, "on_each_pair's_order": {"agree": 2, "disagree": 0, "too_close_to_tell": 1}, "mean_difference": -0.117, "mean_absolute_difference_as_percent_of_the_mean_size": 12.6, "mean_absolute_difference_in_changes_between_members_as_percent_of_their_mean_size": 67.3}, "RPBE against r²SCAN+rVV10": {"on_each_member's_sign": {"agree": 3, "disagree": 0}, "on_each_pair's_order": {"agree": 0, "disagree": 3}, "mean_difference": -0.2, "mean_absolute_difference_as_percent_of_the_mean_size": 60.7, "mean_absolute_difference_in_changes_between_members_as_percent_of_their_mean_size": 404.1}}}, {"quantity": "the saddle's energy from the gas, in eV", "methods_and_checks": [{"for": ["AlEt₃ monomer", "BEt₃"], "about": "Plane-wave PAW DFT on slabs in VASP 6.6.1, with no zero-point terms. A learned potential proposed the structures, r²SCAN+rVV10 converged them, and any other method is a single point on those. This sort of step hasn't been checked against measurements. Where 17 of our saddles' energies from the gas were set against experiments, mostly for small molecules on silicon and metals, r²SCAN+rVV10 was off by 0.38 eV on average (70% of their mean size), and too low in 16. On the same structures the error was 0.30 eV (55%) in rev-vdW-DF2, 0.28 eV (51%) in RPBE. These checks, and any counts of repeated searches, are from calculations in our DFT code, another code. On our DFT code's structures for 81 cases, VASP's barriers and energies differed from that code's by a mean 0.016 eV in r²SCAN+rVV10 (1.4% of their mean size), by 0.009 eV or less in HSE06-D3(BJ) and RPBE (under 1%), and by 0.031 eV in rev-vdW-DF2 (3%). In the 38 quickest of 64 cases that were repeated whole, r²SCAN+rVV10's values differed by a median 0.013 eV (1%). But three of those searches ended with another path or site, and had values up to fourfold, or 1.5 eV, apart. RPBE has no dispersion term, so can put a state that dispersion binds, as it does a large adsorbed molecule, far too high. The methods' agreement is therefore also counted without it."}, {"for": ["ZnEt₂"], "about": "Plane-wave PAW DFT on slabs in VASP 6.6.1, with no zero-point terms. A learned potential proposed the structures, r²SCAN+rVV10 converged them, and any other method is a single point on those. This sort of step hasn't been checked against measurements. Where 17 of our saddles' energies from the gas were set against experiments, mostly for small molecules on silicon and metals, r²SCAN+rVV10 was off by 0.38 eV on average (70% of their mean size), and too low in 16. On the same structures the error was 0.30 eV (55%) in rev-vdW-DF2, 0.28 eV (51%) in RPBE. These checks, and any counts of repeated searches, are from calculations in our DFT code, another code. On our DFT code's structures for 81 cases, VASP's barriers and energies differed from that code's by a mean 0.016 eV in r²SCAN+rVV10 (1.4% of their mean size), by 0.009 eV or less in HSE06-D3(BJ) and RPBE (under 1%), and by 0.031 eV in rev-vdW-DF2 (3%). In the 38 quickest of 64 cases that were repeated whole, r²SCAN+rVV10's values differed by a median 0.013 eV (1%). But three of those searches ended with another path or site, and had values up to fourfold, or 1.5 eV, apart. RPBE has no dispersion term, so can put a state that dispersion binds, as it does a large adsorbed molecule, far too high. The methods' agreement is therefore also counted without it. A value “on a cluster” is a hybrid's on the slab, corrected to the named method on a cluster that is cut from it, and so isn't independent of that hybrid's."}], "members": [{"member": "AlEt₃ monomer", "note": "Its own record lists a doubt. Its largest rise ends at a product far above its lowest.", "r²SCAN+rVV10": -0.74, "HSE06-D3(BJ)": -0.75, "rev-vdW-DF2": -0.6, "RPBE": 0.44}, {"member": "BEt₃", "r²SCAN+rVV10": 0.5, "HSE06-D3(BJ)": 0.59, "rev-vdW-DF2": 0.63, "RPBE": 1.93}, {"member": "ZnEt₂", "r²SCAN+rVV10": -0.24, "HSE06-D3(BJ)": -0.27, "rev-vdW-DF2": -0.03, "RPBE": 0.92, "ωB97M-V on a cluster": -0.26}], "agreement": {"margin": 0.03, "all methods but RPBE and ωB97M-V on a cluster": {"on_each_member's_sign": {"agree": 2, "disagree": 0, "too_close_to_tell": 1}, "on_each_pair's_order": {"agree": 3, "disagree": 0}}, "all methods": {"on_each_member's_sign": {"agree": 1, "disagree": 2}, "on_each_pair's_order": {"agree": 3, "disagree": 0}}, "HSE06-D3(BJ) against r²SCAN+rVV10": {"on_each_member's_sign": {"agree": 3, "disagree": 0}, "on_each_pair's_order": {"agree": 3, "disagree": 0}, "mean_difference": 0.0167, "mean_absolute_difference_as_percent_of_the_mean_size": 8.8, "mean_absolute_difference_in_changes_between_members_as_percent_of_their_mean_size": 9.7}, "rev-vdW-DF2 against r²SCAN+rVV10": {"on_each_member's_sign": {"agree": 2, "disagree": 0, "too_close_to_tell": 1}, "on_each_pair's_order": {"agree": 3, "disagree": 0}, "mean_difference": 0.16, "mean_absolute_difference_as_percent_of_the_mean_size": 32.4, "mean_absolute_difference_in_changes_between_members_as_percent_of_their_mean_size": 6.5}, "RPBE against r²SCAN+rVV10": {"on_each_member's_sign": {"agree": 1, "disagree": 2}, "on_each_pair's_order": {"agree": 3, "disagree": 0}, "mean_difference": 1.26, "mean_absolute_difference_as_percent_of_the_mean_size": 254.7, "mean_absolute_difference_in_changes_between_members_as_percent_of_their_mean_size": 21.8}}}, {"quantity": "the adsorption energy, in eV", "methods_and_checks": [{"for": ["AlEt₃ monomer", "BEt₃"], "about": "Plane-wave PAW DFT on slabs in VASP 6.6.1, with no zero-point terms. A learned potential proposed the structures, r²SCAN+rVV10 converged them, and any other method is a single point on those. This sort of step hasn't been checked against measurements. Where 17 of our saddles' energies from the gas were set against experiments, mostly for small molecules on silicon and metals, r²SCAN+rVV10 was off by 0.38 eV on average (70% of their mean size), and too low in 16. On the same structures the error was 0.30 eV (55%) in rev-vdW-DF2, 0.28 eV (51%) in RPBE. These checks, and any counts of repeated searches, are from calculations in our DFT code, another code. On our DFT code's structures for 81 cases, VASP's barriers and energies differed from that code's by a mean 0.016 eV in r²SCAN+rVV10 (1.4% of their mean size), by 0.009 eV or less in HSE06-D3(BJ) and RPBE (under 1%), and by 0.031 eV in rev-vdW-DF2 (3%). In the 38 quickest of 64 cases that were repeated whole, r²SCAN+rVV10's values differed by a median 0.013 eV (1%). But three of those searches ended with another path or site, and had values up to fourfold, or 1.5 eV, apart. RPBE has no dispersion term, so can put a state that dispersion binds, as it does a large adsorbed molecule, far too high. The methods' agreement is therefore also counted without it."}, {"for": ["ZnEt₂"], "about": "Plane-wave PAW DFT on slabs in VASP 6.6.1, with no zero-point terms. A learned potential proposed the structures, r²SCAN+rVV10 converged them, and any other method is a single point on those. This sort of step hasn't been checked against measurements. Where 17 of our saddles' energies from the gas were set against experiments, mostly for small molecules on silicon and metals, r²SCAN+rVV10 was off by 0.38 eV on average (70% of their mean size), and too low in 16. On the same structures the error was 0.30 eV (55%) in rev-vdW-DF2, 0.28 eV (51%) in RPBE. These checks, and any counts of repeated searches, are from calculations in our DFT code, another code. On our DFT code's structures for 81 cases, VASP's barriers and energies differed from that code's by a mean 0.016 eV in r²SCAN+rVV10 (1.4% of their mean size), by 0.009 eV or less in HSE06-D3(BJ) and RPBE (under 1%), and by 0.031 eV in rev-vdW-DF2 (3%). In the 38 quickest of 64 cases that were repeated whole, r²SCAN+rVV10's values differed by a median 0.013 eV (1%). But three of those searches ended with another path or site, and had values up to fourfold, or 1.5 eV, apart. RPBE has no dispersion term, so can put a state that dispersion binds, as it does a large adsorbed molecule, far too high. The methods' agreement is therefore also counted without it. A value “on a cluster” is a hybrid's on the slab, corrected to the named method on a cluster that is cut from it, and so isn't independent of that hybrid's."}], "members": [{"member": "AlEt₃ monomer", "note": "Its own record lists a doubt. Its largest rise ends at a product far above its lowest.", "r²SCAN+rVV10": -1.34, "HSE06-D3(BJ)": -1.34, "rev-vdW-DF2": -1.15, "RPBE": 0.07}, {"member": "BEt₃", "r²SCAN+rVV10": -0.55, "HSE06-D3(BJ)": -0.56, "rev-vdW-DF2": -0.49, "RPBE": 0.51}, {"member": "ZnEt₂", "r²SCAN+rVV10": -0.65, "HSE06-D3(BJ)": -0.68, "rev-vdW-DF2": -0.53, "RPBE": 0.42, "ωB97M-V on a cluster": -0.67}], "agreement": {"margin": 0.03, "all methods but RPBE and ωB97M-V on a cluster": {"on_each_member's_sign": {"agree": 3, "disagree": 0}, "on_each_pair's_order": {"agree": 3, "disagree": 0}}, "all methods": {"on_each_member's_sign": {"agree": 0, "disagree": 3}, "on_each_pair's_order": {"agree": 3, "disagree": 0}}, "HSE06-D3(BJ) against r²SCAN+rVV10": {"on_each_member's_sign": {"agree": 3, "disagree": 0}, "on_each_pair's_order": {"agree": 3, "disagree": 0}, "mean_difference": -0.0133, "mean_absolute_difference_as_percent_of_the_mean_size": 1.6, "mean_absolute_difference_in_changes_between_members_as_percent_of_their_mean_size": 3.8}, "rev-vdW-DF2 against r²SCAN+rVV10": {"on_each_member's_sign": {"agree": 3, "disagree": 0}, "on_each_pair's_order": {"agree": 3, "disagree": 0}, "mean_difference": 0.123, "mean_absolute_difference_as_percent_of_the_mean_size": 14.6, "mean_absolute_difference_in_changes_between_members_as_percent_of_their_mean_size": 16.5}, "RPBE against r²SCAN+rVV10": {"on_each_member's_sign": {"agree": 0, "disagree": 3}, "on_each_pair's_order": {"agree": 3, "disagree": 0}, "mean_difference": 1.18, "mean_absolute_difference_as_percent_of_the_mean_size": 139.4, "mean_absolute_difference_in_changes_between_members_as_percent_of_their_mean_size": 44.3}}}, {"quantity": "the reaction energy, in eV", "methods_and_checks": [{"for": ["AlEt₃ monomer", "BEt₃"], "about": "Plane-wave PAW DFT on slabs in VASP 6.6.1, with no zero-point terms. A learned potential proposed the structures, r²SCAN+rVV10 converged them, and any other method is a single point on those. This sort of step hasn't been checked against measurements. Where 17 of our saddles' energies from the gas were set against experiments, mostly for small molecules on silicon and metals, r²SCAN+rVV10 was off by 0.38 eV on average (70% of their mean size), and too low in 16. On the same structures the error was 0.30 eV (55%) in rev-vdW-DF2, 0.28 eV (51%) in RPBE. These checks, and any counts of repeated searches, are from calculations in our DFT code, another code. On our DFT code's structures for 81 cases, VASP's barriers and energies differed from that code's by a mean 0.016 eV in r²SCAN+rVV10 (1.4% of their mean size), by 0.009 eV or less in HSE06-D3(BJ) and RPBE (under 1%), and by 0.031 eV in rev-vdW-DF2 (3%). In the 38 quickest of 64 cases that were repeated whole, r²SCAN+rVV10's values differed by a median 0.013 eV (1%). But three of those searches ended with another path or site, and had values up to fourfold, or 1.5 eV, apart. RPBE has no dispersion term, so can put a state that dispersion binds, as it does a large adsorbed molecule, far too high. The methods' agreement is therefore also counted without it."}, {"for": ["ZnEt₂"], "about": "Plane-wave PAW DFT on slabs in VASP 6.6.1, with no zero-point terms. A learned potential proposed the structures, r²SCAN+rVV10 converged them, and any other method is a single point on those. This sort of step hasn't been checked against measurements. Where 17 of our saddles' energies from the gas were set against experiments, mostly for small molecules on silicon and metals, r²SCAN+rVV10 was off by 0.38 eV on average (70% of their mean size), and too low in 16. On the same structures the error was 0.30 eV (55%) in rev-vdW-DF2, 0.28 eV (51%) in RPBE. These checks, and any counts of repeated searches, are from calculations in our DFT code, another code. On our DFT code's structures for 81 cases, VASP's barriers and energies differed from that code's by a mean 0.016 eV in r²SCAN+rVV10 (1.4% of their mean size), by 0.009 eV or less in HSE06-D3(BJ) and RPBE (under 1%), and by 0.031 eV in rev-vdW-DF2 (3%). In the 38 quickest of 64 cases that were repeated whole, r²SCAN+rVV10's values differed by a median 0.013 eV (1%). But three of those searches ended with another path or site, and had values up to fourfold, or 1.5 eV, apart. RPBE has no dispersion term, so can put a state that dispersion binds, as it does a large adsorbed molecule, far too high. The methods' agreement is therefore also counted without it. A value “on a cluster” is a hybrid's on the slab, corrected to the named method on a cluster that is cut from it, and so isn't independent of that hybrid's."}], "members": [{"member": "AlEt₃ monomer", "note": "Its own record lists a doubt. Its largest rise ends at a product far above its lowest.", "r²SCAN+rVV10": -0.36, "HSE06-D3(BJ)": -0.4, "rev-vdW-DF2": -0.35, "RPBE": -0.25}, {"member": "BEt₃", "r²SCAN+rVV10": 0.26, "HSE06-D3(BJ)": 0.14, "rev-vdW-DF2": 0.25, "RPBE": 0.27}, {"member": "ZnEt₂", "r²SCAN+rVV10": 0.65, "HSE06-D3(BJ)": 0.57, "rev-vdW-DF2": 0.61, "RPBE": 0.66, "ωB97M-V on a cluster": 0.58}], "agreement": {"margin": 0.03, "all methods but RPBE and ωB97M-V on a cluster": {"on_each_member's_sign": {"agree": 3, "disagree": 0}, "on_each_pair's_order": {"agree": 3, "disagree": 0}}, "all methods": {"on_each_member's_sign": {"agree": 3, "disagree": 0}, "on_each_pair's_order": {"agree": 3, "disagree": 0}}, "HSE06-D3(BJ) against r²SCAN+rVV10": {"on_each_member's_sign": {"agree": 3, "disagree": 0}, "on_each_pair's_order": {"agree": 3, "disagree": 0}, "mean_difference": -0.08, "mean_absolute_difference_as_percent_of_the_mean_size": 18.9, "mean_absolute_difference_in_changes_between_members_as_percent_of_their_mean_size": 7.9}, "rev-vdW-DF2 against r²SCAN+rVV10": {"on_each_member's_sign": {"agree": 3, "disagree": 0}, "on_each_pair's_order": {"agree": 3, "disagree": 0}, "mean_difference": -0.0133, "mean_absolute_difference_as_percent_of_the_mean_size": 4.7, "mean_absolute_difference_in_changes_between_members_as_percent_of_their_mean_size": 5.0}, "RPBE against r²SCAN+rVV10": {"on_each_member's_sign": {"agree": 3, "disagree": 0}, "on_each_pair's_order": {"agree": 3, "disagree": 0}, "mean_difference": 0.0433, "mean_absolute_difference_as_percent_of_the_mean_size": 10.2, "mean_absolute_difference_in_changes_between_members_as_percent_of_their_mean_size": 9.9}}}]}